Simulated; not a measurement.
{"formula": "Ti2RuPdSb2", "space_group": "I-42d", "property": "band gap", "method": {"name": "HSE06, without phonons or spin–orbit coupling, but for the values that name the coupling", "program": "dft"}, "notes": ["HSE06's band edges were sought on its k-mesh, at points where the ground state's bands lie at or near their edges, and where its own levels pointed to a narrower gap. So a place that symmetry doesn't fix is usually taken from those bands, and is only rough.", "The change that spin–orbit coupling makes to the gap is from HSE06 made self-consistent with it.", "Coordinates of k are in the reciprocal axes of the conventional cell."], "values": {"band_gap_eV": 1.08, "gap_type": "indirect", "valence_top_at": "Γ", "conduction_bottom_at": "near k = (0, 0, 0.67)", "least_direct_gap_eV": 1.24, "least_direct_gap_at": "Γ", "band_gap_with_spin_orbit_eV": 1.05, "least_direct_gap_with_spin_orbit_eV": 1.2}, "structure": {"cell": {"a": 6.149, "c": 12.252}, "sites": [["Ti", "8d", 0.239, 0.25, 0.125], ["Ru", "4a", 0, 0, 0], ["Pd", "4b", 0, 0, 0.5], ["Sb", "8d", 0.7522, 0.25, 0.125]], "relaxed_in": "r²SCAN", "starting_structure": "a calculated one from the Open Quantum Materials Database"}, "ground_state": {"method": "r²SCAN", "program": "dft", "energy_above_hull_meV_per_atom": 0, "band_gap_eV": 0.79, "band_gap_with_spin_orbit_eV": 0.75, "magnetic_order": "none"}, "notes_on_the_results": {"on_the_method": {"known_error": "In our tests on 13 compounds of Ru, Rh or Os without moments, to which it gave under 2.3 eV, HSE06's gap was always wider than the measured one, by 0.35 eV on average."}}, "run_times": {"this_property": ["HSE06 single point with band energies, 2 runs (12 atoms): 21 s (16 k-points, bands at 2 k-points) and 64 s (75 k-points, bands at 7 k-points) on 16 vCPUs (AMD EPYC).", "HSE06+SOC single point with band energies (12 atoms, 16 k-points, bands at 2 k-points): 3.2 min on 16 vCPUs (AMD EPYC).", "Together these used 74 vCPU-minutes."]}}